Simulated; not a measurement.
{"formula": "BaIr2Ga2", "space_group": "I4/mmm", "property": "Bader charges", "method": {"name": "r²SCAN, with Bader's analysis of the density", "program": "our DFT code", "known_error": "In our tests on over 100 crystals, our DFT code's and VASP's mean charges of an element differed by 0.01 e in the median, and by about 0.3 e at most, in perchlorates, where our DFT code's match a calculation with all the electrons."}, "notes": ["A Bader charge is not an oxidation state: in a salt it's usually smaller, and in an alloy it also counts how the atoms share the space.", "Our own script averages the atoms' charges, and gives any maximum of the density on a bond between two like atoms of a non-metal or metalloid to those atoms.", "Electrons between the atoms, as in an electride, count as an atom's unless the density has a maximum there.", "The values leave out spin–orbit coupling."], "caution": "The crystal's structure or ground state is in some doubt; see the notes after the results.", "structure": {"cell": {"a": 4.402, "c": 10.609}, "sites": [["Ba", "2a", 0, 0, 0], ["Ir", "4d", 0, 0.5, 0.25], ["Ga", "4e", 0, 0, 0.3579]], "relaxed_in": "r²SCAN", "starting_structure": "a calculated one from the Alexandria database"}, "values": {"mean_charges_e": {"Ba": 1.31, "Ir": -0.93, "Ga": 0.28}, "mean_basin_volumes_Å3": {"Ba": 24.1, "Ir": 23.1, "Ga": 16.2}}, "ground_state": {"method": "r²SCAN", "program": "our DFT code", "energy_above_hull_meV_per_atom": 69, "magnetic_order": "none"}, "notes_on_the_results": {"notes": ["The remaining notes are on the crystal's structure and ground state.", "The crystal lies 69 meV per atom above another structure of this formula, one from OQMD in space group Fddd."]}, "run_times": {"this_property": ["Our DFT code, r²SCAN single point with Bader charges (5 atoms, 864 k-points): 13 s on 4 vCPUs (Intel Xeon)."]}}